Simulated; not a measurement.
{"formula": "CaLaCuSeS2", "space_group": "Cmcm", "property": "infrared spectrum", "method": {"name": "r²SCAN, from the harmonic vibrations at Γ and the Born charges", "program": "dft", "known_error": "In our tests of r²SCAN on 200 measured infrared and Raman lines of 41 crystals, half of the frequencies were within 1.6% and nine in ten within 7%, soft ones worst, but no intensity was compared with a measurement."}, "notes": ["By symmetry, the optical modes are 5Ag + 4B1g + B2g + 5B3g, seen in Raman spectra alone; 6B1u + 6B2u + 4B3u, seen in infrared spectra alone; and 2Au, seen in neither.", "Only a few kinds of bond are examined in naming a mode's motion, so it may also stretch others.", "The lines are at their harmonic, transverse frequencies. Stability away from Γ wasn't calculated. Intensities are areas, averaged over directions and for a mole of the formula as it's written. A relative one has the largest as 100, and is null where symmetry forbids the line. Brackets give the direction of the field that is absorbed. Only the main shares of the kinetic energy are given.", "The remaining notes are on the crystal's structure and ground state.", "r²SCAN puts Cu's and Ag's filled d levels too high, so such a compound's gap is typically 0.6 to 1.1 eV too narrow, and can close."], "values": {"infrared_active_lines": 16, "strongest_line_cm-1": 203, "its_intensity_km_per_mol": 764, "total_intensity_km_per_mol": 2185, "highest_polar_longitudinal_frequency_cm-1": 307, "lines": [{"frequency_cm-1": 57, "symmetry": "B1u (∥ c)", "relative_intensity": 0, "raman_active": false, "kinetic_energy": "La 67%"}, {"frequency_cm-1": 64, "symmetry": "B1g", "relative_intensity": null, "raman_active": true, "kinetic_energy": "Cu 53%, Se 35%"}, {"frequency_cm-1": 65, "symmetry": "Au", "relative_intensity": null, "raman_active": false, "kinetic_energy": "La 83%, S 17%"}, {"frequency_cm-1": 73, "symmetry": "Ag", "relative_intensity": null, "raman_active": true, "kinetic_energy": "Cu 51%, Se 29%"}, {"frequency_cm-1": 82, "symmetry": "B3u (∥ a)", "relative_intensity": 1, "raman_active": false, "kinetic_energy": "Cu 48%, La 36%"}, {"frequency_cm-1": 88, "symmetry": "B3g", "relative_intensity": null, "raman_active": true, "kinetic_energy": "Cu 50%, S 26%, Ca 22%"}, {"frequency_cm-1": 98, "symmetry": "B2u (∥ b)", "relative_intensity": 5, "raman_active": false, "kinetic_energy": "Cu 47%, La 38%"}, {"frequency_cm-1": 104, "symmetry": "B1u (∥ c)", "relative_intensity": 10, "raman_active": false, "kinetic_energy": "Cu 56%, La 18%, S 17%"}, {"frequency_cm-1": 122, "symmetry": "B1g", "relative_intensity": null, "raman_active": true, "kinetic_energy": "Ca 49%, Cu 36%"}, {"frequency_cm-1": 125, "symmetry": "B3u (∥ a)", "relative_intensity": 0, "raman_active": false, "kinetic_energy": "Ca 49%, Cu 24%, La 15%"}, {"frequency_cm-1": 131, "symmetry": "B2u (∥ b)", "relative_intensity": 0, "raman_active": false, "kinetic_energy": "La 86%"}, {"frequency_cm-1": 132, "symmetry": "B3g", "relative_intensity": null, "raman_active": true, "kinetic_energy": "Ca 55%, Cu 31%"}, {"frequency_cm-1": 146, "symmetry": "B1u (∥ c)", "relative_intensity": 37, "raman_active": false, "kinetic_energy": "Se 62%, La 25%"}, {"frequency_cm-1": 148, "symmetry": "B1u (∥ c)", "relative_intensity": 0, "raman_active": false, "kinetic_energy": "Ca 58%, La 33%"}, {"frequency_cm-1": 149, "symmetry": "B1g", "relative_intensity": null, "raman_active": true, "kinetic_energy": "Se 55%, Ca 33%"}, {"frequency_cm-1": 149, "symmetry": "B3u (∥ a)", "relative_intensity": 15, "raman_active": false, "kinetic_energy": "Se 58%, Ca 28%"}, {"frequency_cm-1": 153, "symmetry": "B3g", "relative_intensity": null, "raman_active": true, "kinetic_energy": "Se 87%"}, {"frequency_cm-1": 155, "symmetry": "Ag", "relative_intensity": null, "raman_active": true, "kinetic_energy": "Ca 49%, Cu 29%, Se 18%"}, {"frequency_cm-1": 168, "symmetry": "B2u (∥ b)", "relative_intensity": 0, "raman_active": false, "kinetic_energy": "Se 49%, Cu 18%, Ca 16%"}, {"frequency_cm-1": 170, "symmetry": "Ag", "relative_intensity": null, "raman_active": true, "kinetic_energy": "Se 50%, Ca 42%"}, {"frequency_cm-1": 171, "symmetry": "B2u (∥ b)", "relative_intensity": 48, "raman_active": false, "kinetic_energy": "Ca 69%, Se 18%"}, {"frequency_cm-1": 190, "symmetry": "Au", "relative_intensity": null, "raman_active": false, "kinetic_energy": "S 83%, La 17%"}, {"frequency_cm-1": 203, "symmetry": "B3u (∥ a)", "relative_intensity": 100, "raman_active": false, "kinetic_energy": "S 74%"}, {"frequency_cm-1": 207, "symmetry": "B2g", "relative_intensity": null, "raman_active": true, "kinetic_energy": "S 100%"}, {"frequency_cm-1": 209, "symmetry": "B1u (∥ c)", "relative_intensity": 42, "raman_active": false, "kinetic_energy": "S 75%, La 16%"}, {"frequency_cm-1": 217, "symmetry": "B1g", "relative_intensity": null, "raman_active": true, "kinetic_energy": "S 90%"}, {"frequency_cm-1": 249, "symmetry": "B1u (∥ c)", "relative_intensity": 0, "raman_active": false, "kinetic_energy": "S 75%, Cu 19%", "motion": "stretches Cu–S"}, {"frequency_cm-1": 251, "symmetry": "B3g", "relative_intensity": null, "raman_active": true, "kinetic_energy": "S 78%, Ca 16%"}, {"frequency_cm-1": 257, "symmetry": "B2u (∥ b)", "relative_intensity": 20, "raman_active": false, "kinetic_energy": "S 75%", "motion": "stretches Cu–S"}, {"frequency_cm-1": 265, "symmetry": "B3g", "relative_intensity": null, "raman_active": true, "kinetic_energy": "S 86%", "motion": "stretches Cu–S"}, {"frequency_cm-1": 269, "symmetry": "Ag", "relative_intensity": null, "raman_active": true, "kinetic_energy": "S 89%", "motion": "stretches Cu–S"}, {"frequency_cm-1": 275, "symmetry": "Ag", "relative_intensity": null, "raman_active": true, "kinetic_energy": "S 94%"}, {"frequency_cm-1": 284, "symmetry": "B2u (∥ b)", "relative_intensity": 8, "raman_active": false, "kinetic_energy": "S 84%"}]}, "structure": {"cell": {"a": 3.995, "b": 12.838, "c": 11.2}, "sites": [["Ca", "4c", 0, 0.2326, 0.25], ["La", "4a", 0, 0, 0], ["Cu", "4c", 0, 0.5244, 0.25], ["Se", "4c", 0, 0.9072, 0.25], ["S", "8f", 0, 0.3611, 0.5911]], "relaxed_in": "r²SCAN", "starting_structure": "a calculated one from the Open Quantum Materials Database"}, "ground_state": {"method": "r²SCAN", "program": "dft", "energy_above_hull_meV_per_atom": 69, "magnetic_order": "none"}, "notes_on_the_results": {"notes": ["The Born charges, as means over directions and each element's atoms, are 2.74 for Ca, 3.92 for La, 0.32 for Cu, −2.28 for Se and −2.34 for S. A line's dipole needn't follow from the mean Born charges, since their principal values run from 2.04 to 3.25 for Ca, from 2.31 to 5.08 for La, from −0.02 to 0.52 for Cu and from −2.81 to −1.56 for S."]}, "run_times": {"this_property": ["r²SCAN DFPT Γ-point phonons, permittivity and Born charges with their ground state (12 atoms, 81 k-points, further k-points of its own for the field's response): 1.9 min on 16 vCPUs (Intel Xeon)."]}}